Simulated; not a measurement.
{"formula": "Rb3TlIn2O6", "space_group": "C2/m", "property": "relaxed structure and formation energy", "method": {"name": "r²SCAN", "program": "dft", "known_error": "On oxides and halides in our tests, it missed measured formation enthalpies by 0.07 eV per atom and volumes by 1% on average. Its competing phases and elements may have used any of our builds. Put on one zero, their energies agreed within 0.13 meV per atom in nine of ten, but about one magnetic run in fifty ended in another state."}, "notes": ["A learned potential took the relaxation's first steps, and DFT finished it. No distortion of lower symmetry was looked for, except any that an order of spins or orbitals brings, so the crystal may be unstable against one.", "The values with spin–orbit coupling rest on a further run, with no atom moved. All the others leave it out.", "The hull is built from a list of measured and predicted phases of these elements, in the same method. Most of those were relaxed by a learned potential and then loosely by DFT, which in a few left the potential's cell as it was.", "Without spin–orbit coupling, which lowers free atoms of Tl, Pb, Bi and Po, the cohesive energy is too high.", "A label such as Rb1 counts that element's sites, in the structure's order.", "The formation energy is relative to bcc Rb, hcp Tl, tetragonal In and O₂ molecules.", "Our list of phases has no other structure of this formula, so none was compared.", "The gap of an oxide of Zn, Cd, In or tetravalent Sn in r²SCAN is often half the real one."], "structure": {"cell": {"a": 5.872, "b": 10.173, "c": 6.693, "beta": 107}, "sites": [["Rb", "2a", 0, 0, 0], ["Rb", "4g", 0, 0.3351, 0], ["Tl", "2d", 0, 0.5, 0.5], ["In", "4h", 0, 0.1668, 0.5], ["O", "4i", 0.214, 0, 0.6774], ["O", "8j", 0.2322, 0.3272, 0.6783]], "relaxed_in": "r²SCAN", "before_relaxation": {"source": "a calculated one from the Alexandria database", "space_group": "C2/m", "cell": {"a": 5.969, "b": 10.34, "c": 6.762, "beta": 107.12}, "sites": [["Rb", "2a", 0, 0, 0], ["Rb", "4g", 0, 0.3348, 0], ["Tl", "2d", 0, 0.5, 0.5], ["In", "4h", 0, 0.1669, 0.5], ["O", "4i", 0.2145, 0, 0.6788], ["O", "8j", 0.2324, 0.3275, 0.6793]]}}, "values": {"formation_energy_eV_per_atom": -1.529, "energy_above_hull_meV_per_atom": 2, "cohesive_energy_eV_per_atom": 3.71, "band_gap_eV": 2.03, "gap_is_direct": false, "least_direct_gap_eV": 2.12, "density_g_per_cm3": 6.83, "volume_Å3_per_atom": 15.93, "magnetic_order": "none", "formation_energy_with_spin_orbit_eV_per_atom": -1.521, "band_gap_with_spin_orbit_eV": 2.03, "least_direct_gap_with_spin_orbit_eV": 2.1, "dimensions_of_bonding": 3, "is_polar": false, "nearest_neighbours_Å": {"In–O": 2.24, "Tl–O": 2.32, "Rb–O": 2.8}, "neighbours": {"Rb1": "6 O (2 at 2.80 and 4 at 2.87 Å)", "Rb2": "6 O (2 at 2.80, 2 at 2.86 and 2 at 2.87 Å)", "Tl": "6 O (2 at 2.32 and 4 at 2.33 Å) [TlO₆ octahedron, angles 82 to 98°]", "In": "6 O at 2.24 Å [InO₆ octahedron, angles 81 to 96°]", "O1": "2 In at 2.24 Å, 1 Tl at 2.32 Å and 3 Rb (1 at 2.80 and 2 at 2.86 Å)", "O2": "2 In at 2.24 Å, 1 Tl at 2.33 Å and 3 Rb (1 at 2.80 and 2 at 2.87 Å)"}, "shortest_distances_of_other_pairs_Å": {"Rb–Rb": 3.36, "In–In": 3.39, "Tl–In": 3.39, "Rb–Tl": 3.74, "Rb–In": 3.75}, "lowest_mixture_of_other_formulas": [{"formula": "RbInO2", "space_group": "R-3m", "share_of_atoms": 0.667, "formation_energy_eV_per_atom": -1.737, "structure_is_by_analogy": true}, {"formula": "RbTlO2", "space_group": "R-3m", "share_of_atoms": 0.333, "formation_energy_eV_per_atom": -1.12, "structure_is_from": "the Materials Project"}], "energy_above_that_mixture_meV_per_atom": 2}, "notes_on_the_results": {"notes": ["Through its 6 O, Tl shares edges with 6 In. Through its 6 O, In shares edges with 3 Tl and 3 In. That count leaves out Rb.", "The relaxed crystal is itself among the listed phases, one from Alexandria.", "No moments survive from a start with parallel spins.", "The band gap is indirect, from a point near k = (0.35, 1, −0.05) to Γ. The least direct gap lies at Γ. Here k is in the reciprocal axes of the conventional cell."]}, "run_times": {"relaxation_and_ground_state": ["The learned potential PET-MAD, first guess at the structure, which DFT may not use (12 atoms): 13 s on 4 vCPUs (Intel Xeon).", "r²SCAN single point, 3 runs (12 atoms): from 5 s (40 k-points) to 19 s (245 k-points) on 4 vCPUs (AMD EPYC), summing to 35 s.", "r²SCAN relaxation (12 atoms, 48 k-points, 4 steps): 11 s on 4 vCPUs (AMD EPYC).", "r²SCAN single point with band energies (12 atoms, 48 k-points, bands at 119 k-points): 6 s on 16 vCPUs (Intel Xeon).", "r²SCAN single point with band energies, 3 runs (12 atoms, 48 k-points): from 5 s (bands at 17 k-points) to 12 s (bands at 57 k-points) on 4 vCPUs (AMD EPYC), summing to 27 s.", "r²SCAN+SOC single point with band energies (12 atoms, 40 k-points, bands at 12 k-points): 12 s on 16 vCPUs (AMD EPYC).", "Together these used 11 vCPU-minutes."]}}